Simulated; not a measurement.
{"formula": "Sc4Hf2C3S3", "space_group": "C2/c", "property": "electric field gradients and quadrupole couplings", "method": {"name": "r²SCAN", "program": "dft", "known_error": "In our tests on 74 crystals, 83 quadrupole couplings of various elements lay typically 10% from the measured ones, and within 25% four times in five, though small ones can be far off."}, "notes": ["The gradients are for atoms at rest. Vzz is the tensor's principal value of largest size. A coupling is the size of eQVzz/h, for the isotope's tabulated quadrupole moment Q (Stone, IAEA, INDC(NDS)-0833, 2021). A site's number counts its element's sites in the structure's order.", "Spin–orbit coupling is left out, which can move the gradients at and beside Hf. In our tests it moved some heavy elements' by next to nothing, and Bi's in Bi₂Se₃ by over half."], "caution": "Some of these results are doubtful; see the notes after them.", "structure": {"cell": {"a": 10.257, "b": 5.927, "c": 12.432, "beta": 106.04}, "sites": [["Sc", "8f", 0.118, 0.0797, 0.1036], ["Sc", "8f", 0.2137, 0.086, 0.3962], ["Hf", "8f", 0.0526, 0.415, 0.9014], ["C", "4c", 0.25, 0.25, 0], ["C", "8f", 0.0799, 0.2602, 0.5], ["S", "4e", 0, 0.9147, 0.25], ["S", "8f", 0.1656, 0.4179, 0.25]], "relaxed_in": "r²SCAN", "starting_structure": "a calculated one from the Open Quantum Materials Database"}, "values": {"sites": {"Sc1": {"Vzz_1e21_V_per_m2": 0.59, "asymmetry": 0.51, "Vzz_axis": "towards a neighbouring C", "isotope": "45Sc", "quadrupole_coupling_size_MHz": 3.11, "highest_NQR_line_MHz": 0.649}, "Sc2": {"Vzz_1e21_V_per_m2": 0.54, "asymmetry": 0.67, "Vzz_axis": "towards a neighbouring C", "isotope": "45Sc", "quadrupole_coupling_size_MHz": 2.87, "highest_NQR_line_MHz": 0.586}, "Hf": {"Vzz_1e21_V_per_m2": 5.0, "asymmetry": 0.08, "isotope": "177Hf", "quadrupole_coupling_size_MHz": 408, "highest_NQR_line_MHz": 87.3}, "C1": {"Vzz_1e21_V_per_m2": -0.83, "asymmetry": 0.34}, "C2": {"Vzz_1e21_V_per_m2": 0.54, "asymmetry": 0.38}, "S1": {"Vzz_1e21_V_per_m2": 2.54, "asymmetry": 0.58, "isotope": "33S", "quadrupole_coupling_size_MHz": 4.26, "highest_NQR_line_MHz": 2.25}, "S2": {"Vzz_1e21_V_per_m2": 2.21, "asymmetry": 0.68, "isotope": "33S", "quadrupole_coupling_size_MHz": 3.71, "highest_NQR_line_MHz": 1.99}}}, "ground_state": {"method": "r²SCAN", "program": "dft", "energy_above_hull_meV_per_atom": 54, "magnetic_order": "none"}, "notes_on_the_results": {"notes": ["At Hf, C1, C2, S1 and S2, a coarser mesh of k-points may change the gradient by up to a quarter, or by 0.04 × 10²¹ V/m² where it is small."]}, "run_times": {"this_property": ["r²SCAN single point with electric field gradients, 2 runs (24 atoms): 32 s (288 k-points) and 63 s (540 k-points) on 16 vCPUs (Intel Xeon)."]}}